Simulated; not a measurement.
{"formula": "Yb5Si4", "space_group": "Pnma", "property": "orbital make-up of the electronic states", "method": {"name": "r²SCAN, with Löwdin's projections of the states", "program": "our DFT code", "known_error": "In our tests on 61 crystals, our DFT code and VASP agreed within 0.05 eV on a centre and 1 point on a share nine times in ten, but another choice of orbitals often changes a share by 10 to 60% of itself, and typically moves a centre by 0.1 eV, or by 0.3 for an early metal's d and 0.7 for a metal's p."}, "notes": ["Our DFT code projects the states on free atoms' orbitals, made orthogonal by Löwdin's method, and our own script averages over energy, so counts and shares are approximate.", "A shell's centre is the mean energy of the middle 80% of its filled states, over all its element's atoms, and its marks are the means around their 10% and 90% points. Its count includes its share of the bonds, so a formally empty shell has one too.", "Energies are from the Fermi level, and states are counted down to −12 eV, or −17 for Yb 5d and Si 3p. A shell may have gaps between its marks, so its centre is a mean and needn't be a level. Weight in a distant band can pull a mark far out, and the centre too.", "Densities of states are of both spins, and are converged to about 5%, except beside narrow peaks and in dips. Those at the Fermi level are averaged over about 0.1 eV, so beside a steep edge they take in its tail.", "The rest of the states lies in shells that aren't named, such as most elements' outer s, or in no orbital, as between the atoms. Most metals' empty p shells aren't projected on, so their neighbours' counts and shares take in part of that weight.", "The d shell of Yb is wide enough to take in part of the neighbours' states, so its weight in the filled states and at the Fermi level can be too high.", "These states are calculated without spin–orbit coupling, which would split Yb 4f.", "The remaining notes are on the crystal's structure and ground state.", "r²SCAN binds trivalent Yb too weakly, by about 0.6 eV for each Yb atom beyond its usual error, and divalent YbCl₂ by 0.4, in our tests against measurement. It also puts Yb's filled 4f levels too high, which narrows the gap of a compound of divalent Yb or closes it."], "caution": "The crystal's structure or ground state is in some doubt; see the notes after the results.", "values": {"filled_shells": {"Yb 5d": {"electrons_per_atom": 1.8, "centre_eV": -2.73, "lower_mark_eV": -7.7, "upper_mark_eV": -0.4}, "Yb 4f": {"electrons_per_atom": 13.6, "centre_eV": -0.71, "lower_mark_eV": -1.1, "upper_mark_eV": -0.3}, "Si 3p": {"electrons_per_atom": 3.0, "centre_eV": -2.07, "lower_mark_eV": -4.5, "upper_mark_eV": -0.6}}, "states_at_the_fermi_level_per_eV_per_atom": 2.2, "mean_states_per_eV_per_atom_in_ranges_from_the_fermi_level": {"−1.5 to 0 eV": 5.55, "−0.3 to 0 eV": 2.21, "0 to 0.3 eV": 0.77, "0 to 1.5 eV": 0.59}, "shares_at_the_fermi_level_percent": {"Yb 4f": 91, "Yb 5d": 5, "Si 3p": 3, "the rest": 1}, "states_at_the_fermi_level_per_eV_per_atom_of_its_element": {"Yb 5d": 0.18, "Yb 4f": 3.62, "Si 3p": 0.17}}, "structure": {"cell": {"a": 7.325, "b": 14.81, "c": 7.715}, "sites": [["Yb", "4c", 0.145, 0.25, 0.0109], ["Yb", "8d", 0.0292, 0.5966, 0.6858], ["Yb", "8d", 0.1839, 0.6219, 0.177], ["Si", "4c", 0.0221, 0.25, 0.6012], ["Si", "4c", 0.2547, 0.25, 0.3795], ["Si", "8d", 0.1439, 0.0401, 0.9719]], "relaxed_in": "r²SCAN", "starting_structure": "a measured one from the Crystallography Open Database"}, "ground_state": {"method": "r²SCAN", "program": "our DFT code", "energy_above_hull_meV_per_atom": 0, "magnetic_order": "ferromagnetic", "kind_of_order_is_decided_in_this_method": false}, "notes_on_the_results": {"notes": ["Within 1.5 eV of the Fermi level the density of states, per eV and atom and averaged over about 0.1 eV, is highest (15.08) at −0.80 eV. It stays above half of that from −0.97 to −0.63 eV. Within 1.5 eV of the Fermi level it is lowest (0.012) at +0.40 eV.", "The remaining notes are on the crystal's structure and ground state.", "Learned potentials relaxed some other structures of this formula and put them higher, and DFT didn't calculate them, so one may still be lower.", "The magnetic order is undecided, since the lowest states are too close to rank with confidence. DFT often gives a metal weak moments that the real one lacks, so this one's may not be real.", "Spin–orbit coupling takes the ground state's density of states at the Fermi level from 2.20 to 3.74 per eV per atom. So large a change may come from a sharp peak, and is then unreliable.", "Spin–orbit coupling takes the ground state's largest spin moment from 0.37 to 0.24 μB."]}, "run_times": {"this_property": ["Our DFT code, r²SCAN single point with density of states, with its SCF unconverged (36 atoms, 75 k-points, 405-point k-mesh for the density of states, spin-polarised): 14 min on 16 vCPUs (Intel Xeon).", "Our DFT code, r²SCAN single point with density of states (36 atoms, 75 k-points, 405-point k-mesh for the density of states, spin-polarised): 49 min on 32 vCPUs (Intel Xeon).", "Our DFT code, r²SCAN single point with density of states (36 atoms, 224 k-points, 405-point k-mesh for the density of states, spin-polarised): 75 min on 16 vCPUs (Intel Xeon).", "Together these used 50 vCPU-hours."]}}